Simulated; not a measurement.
{"formula": "Sc2Se3", "space_group": "R-3m", "property": "spin–orbit splittings at the band edges", "method": {"name": "r²SCAN with spin–orbit coupling", "program": "dft", "known_error": "In our tests on 11 semiconductors with no atom heavier than tellurium, r²SCAN's split-off energies were typically 5% under the measured ones (in Carrier and Wei, arXiv:cond-mat/0403409), while its gaps are usually too narrow, and its spin splittings have had only one test against measurement (Sakano et al., arXiv:1205.3005)."}, "notes": ["The bands, and so the gap, were made self-consistent with spin–orbit coupling, with no atom moved.", "The crystal has an inversion, which with time reversal keeps every level twofold, so no band's spins are split.", "Coordinates of k are in the reciprocal axes of the conventional cell.", "The remaining notes are on the crystal's structure and ground state.", "The gap in r²SCAN+rVV10 is typically 20 to 30% too narrow, by our tests."], "caution": "The crystal's structure or ground state is in some doubt; see the notes after the results.", "structure": {"cell": {"a": 3.857, "c": 29.752}, "sites": [["Sc", "6c", 0, 0, 0.2737], ["Se", "3a", 0, 0, 0], ["Se", "6c", 0, 0, 0.4379]], "relaxed_in": "r²SCAN+rVV10", "starting_structure": "a calculated one from the Open Quantum Materials Database"}, "values": {"r²SCAN_gap_without_the_coupling_eV": 1.56, "r²SCAN_gap_with_the_coupling_eV": 1.53, "valence_top_at": "near k = (0.08, 0.07, 0.03)", "conduction_bottom_at": "zone-boundary point k = (0, 0.5, 1)", "valence_spin_splitting_meV": 0, "valence_spin_splitting_coefficient_α_eV_Å": 0, "conduction_spin_splitting_meV": 0, "conduction_spin_splitting_coefficient_α_eV_Å": 0}, "measured": ["Measured on Sc2Se3 (Fddd): band gap 2.13 eV."], "ground_state": {"method": "r²SCAN+rVV10", "program": "dft", "energy_above_hull_meV_per_atom": 84, "magnetic_order": "none"}, "notes_on_the_results": {"notes": ["Without the coupling, neither edge is a threefold level that lies clear of the other bands, so no split-off energy is given.", "The remaining notes are on the crystal's structure and ground state.", "The crystal lies 84 meV per atom above another structure of this formula, one from the Materials Project in space group Fddd."]}, "run_times": {"this_property": ["r²SCAN single point, 2 runs (5 atoms): 6 s (100 k-points) and 9 s (432 k-points) on 4 vCPUs (AMD EPYC).", "r²SCAN single point with band energies, 4 runs (5 atoms, 100 k-points): from 6 s (bands at 19 k-points) to 9 s (bands at 61 k-points) on 4 vCPUs (AMD EPYC), summing to 29 s.", "r²SCAN+SOC single point with band energies (5 atoms, 100 k-points, with a search for the band edges over many further k-points): 9 s on 16 vCPUs (AMD EPYC).", "Together these used 5.3 vCPU-minutes."]}}